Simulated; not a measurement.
{"formula": "HfZrS6", "space_group": "Pm", "property": "one free layer's structure and bands, and the energy to peel it off the crystal", "method": {"name": "r²SCAN+rVV10, with HSE06 for the gap that is marked so", "program": "dft", "known_error": "In our tests its exfoliation energies lay within the wide scatter of measurements for three crystals and 35% under the one measurement for a fourth, the gaps of 11 monolayers were on average a fifth narrower than tunnelling spectra give on a substrate (which itself narrows them), and the ionisation energies of three dichalcogenides were within 0.15 eV of the usual values on a substrate, so that with the narrow gaps their affinities came out 0.4 to 0.6 eV too large, while wide-gap BN's ionisation energy was 1.5 eV too small. Those tests were all without HSE06."}, "notes": ["X lies along the layer's a, and Y along its b.", "The layer is polar, so its ionisation energies and affinities are for its lower face and then its upper one, by the heights in its structure.", "The layer's other figures leave out spin–orbit coupling.", "The shortest contact between the crystal's layers is S–S.", "The layer was relaxed with about 14 Å of vacuum between its images, keeping its symmetry, and wasn't tested for distortions or unstable vibrations. Its cell is converged to about 0.3% by its stress, with any steps made between relaxations in fixed cells.", "The space group and the ground state are the bulk crystal's, as are the sizes of the errors in the later notes, though their warnings about the method hold for the layer too.", "The remaining notes are on the crystal's structure and ground state.", "The gap in r²SCAN+rVV10 is typically 20 to 30% too narrow, by our tests."], "caution": "Some of these results are doubtful; see the notes after them.", "structure": {"free_layer": {"layer_group_in_its_standard_setting": "pmm2", "cell": {"a": 3.616, "b": 5.125, "gamma": 90.0}, "columns": ["element", "x", "y", "height_Å"], "atoms": [["Hf", 0.0, 0.5, -1.394], ["Zr", 0.5, 0.0, 1.37], ["S", 0.5, 0.297, -2.944], ["S", 0.5, 0.703, -2.944], ["S", 0.0, 0.0, -0.503], ["S", 0.5, 0.5, 0.454], ["S", 0.0, 0.2021, 2.944], ["S", 0.0, 0.798, 2.944]], "relaxed_in": "r²SCAN+rVV10"}, "bulk_crystal": {"cell": {"a": 5.125, "b": 3.616, "c": 9.001, "beta": 97.41}, "sites": [["Hf", "1a", 0, 0, 0], ["Zr", "1b", 0.4303, 0.5, 0.6905], ["S", "1a", 0.1865, 0, 0.516], ["S", "1a", 0.478, 0, 0.9007], ["S", "1a", 0.5898, 0, 0.5132], ["S", "1b", 0.2441, 0.5, 0.1722], ["S", "1b", 0.839, 0.5, 0.175], ["S", "1b", 0.9532, 0.5, 0.7931]], "relaxed_in": "r²SCAN+rVV10", "starting_structure": "a calculated one from the Materials Project"}}, "values": {"exfoliation_energy_meV_per_Å2": 20.7, "exfoliation_energy_meV_per_atom": 48, "layer_band_gap_eV": 1.45, "layer_gap_is_direct": null, "layer_least_direct_gap_eV": 1.47, "layer_least_direct_gap_at": "Γ", "layer_band_gap_hse06_eV": 1.98, "layer_band_gap_with_spin_orbit_eV": 1.44, "layer_ionisation_energy_eV": [6.32, 6.23], "layer_electron_affinity_eV": [4.88, 4.79], "layer_step_in_vacuum_level_eV": 0.09, "layer_magnetic_order": "none", "layer_thickness_between_outermost_nuclei_Å": 5.89, "layer_strain_when_freed_percent": 0.0, "layer_spacing_in_the_crystal_Å": 8.93, "shortest_contact_between_layers_Å": 3.63}, "ground_state": {"method": "r²SCAN+rVV10", "program": "dft", "energy_above_hull_meV_per_atom": 0, "magnetic_order": "none"}, "notes_on_the_results": {"notes": ["The layer's gap comes out indirect, with its valence top at a point 0.4 of the way from Γ to Y and its conduction bottom at Γ, but by under 0.1 eV, too little for the method to settle.", "In HSE06, by the DFT code, at the same positions and without spin–orbit coupling or a dipole correction, the layer's gap is 1.98 eV, direct or nearly so. The crystal's gap in HSE06 is 1.96 eV.", "In the DFT code's r²SCAN+rVV10, with no dipole correction, the layer's gap is 1.44 eV with spin–orbit coupling and 1.45 eV without."]}, "run_times": {"this_property": ["r²SCAN+rVV10 single point, 9 runs (8 atoms): from 9 s to 15 s (both of those: 105 k-points) on 4 vCPUs (AMD EPYC), summing to 1.7 min.", "r²SCAN+rVV10 relaxation in a fixed cell, 3 runs (8 atoms, 35 k-points, cell with vacuum): from 7 s (4 steps) to 10 s (5 steps) on 16 vCPUs (AMD EPYC), summing to 25 s.", "r²SCAN+rVV10 single point with band energies, 2 runs (8 atoms, bands at 55 k-points): 9 s (35 k-points, cell with vacuum) and 9 s (30 k-points) on 16 vCPUs (AMD EPYC).", "r²SCAN+rVV10 single point with band energies, 3 runs (8 atoms): from 16 s (35 k-points, bands at 13 k-points, cell with vacuum) to 18 s (30 k-points, bands at 24 k-points) on 4 vCPUs (AMD EPYC), summing to 52 s.", "HSE06 single point with band energies, 2 runs (8 atoms): 35 s (96 k-points, bands at 4 k-points) and 38 s (50 k-points, bands at 3 k-points) on 16 vCPUs (AMD EPYC).", "r²SCAN+rVV10+SOC single point with band energies (8 atoms, 20 k-points, bands at 13 k-points, cell with vacuum): 15 s on 16 vCPUs (AMD EPYC).", "Together these used 45 vCPU-minutes."]}}